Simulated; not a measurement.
{"formula": "RbMgCd3Sb3", "space_group": "Pmm2", "property": "effective masses", "method": {"name": "r²SCAN+rVV10 without spin–orbit coupling or phonons, as the bare bands' conductivity masses, averaged over each edge's carriers at 300 K", "program": "The DFT code and BoltzTraP2 26.3.1", "known_error": "In our tests against HSE06 with spin–orbit coupling, r²SCAN's mean masses were 8% off for the electrons of 12 semiconductors and 13% off for the holes of nine, which were mostly too light."}, "notes": ["A carrier's mass is the harmonic mean over directions.", "The distance to the next band is the least at one k-point, among the states within 0.1 eV of the edge.", "Spin–orbit coupling on its heavy atoms can change the masses markedly.", "The remaining notes are on the crystal's structure and ground state.", "The ground state's two gaps alone don't show whether spin–orbit coupling has inverted the bands.", "With spin–orbit coupling a gap in r²SCAN+rVV10 is usually too narrow, unless the bands are inverted, so it needn't be nearer the real one than the gap without."], "caution": "Some of these results are doubtful; see the notes after them.", "values": {"electron_mass_mₑ": 0.21, "electron_masses_by_direction_mₑ": {"along a": 0.14, "along b": 0.15, "along c": 9.7}, "electron_density_of_states_mass_mₑ": 0.41, "effective_density_of_conduction_states_at_300_K_per_cm3": 6.5e+18, "conduction_bottom_at": "Γ", "distance_to_the_next_conduction_band_eV": 0.82, "hole_mass_mₑ": 0.76, "hole_masses_by_direction_mₑ": {"along b": 0.61, "along c": 0.77, "along a": 1.0}, "hole_density_of_states_mass_mₑ": 1.9, "effective_density_of_valence_states_at_300_K_per_cm3": 6.5e+19, "valence_top_at": "Γ", "distance_to_the_next_valence_band_eV": 0.0}, "structure": {"cell": {"a": 4.67, "b": 4.684, "c": 11.249}, "sites": [["Rb", "1a", 0, 0, 0], ["Mg", "1c", 0.5, 0, 0.3329], ["Cd", "1b", 0, 0.5, 0.3318], ["Cd", "1b", 0, 0.5, 0.6656], ["Cd", "1c", 0.5, 0, 0.6641], ["Sb", "1a", 0, 0, 0.4951], ["Sb", "1d", 0.5, 0.5, 0.1881], ["Sb", "1d", 0.5, 0.5, 0.8125]], "relaxed_in": "r²SCAN+rVV10", "starting_structure": "a calculated one from the Open Quantum Materials Database"}, "ground_state": {"method": "r²SCAN+rVV10", "program": "dft", "energy_above_hull_meV_per_atom": 5, "magnetic_order": "none"}, "notes_on_the_results": {"notes": ["Spin–orbit coupling may invert these bands, which would make these masses false.", "The remaining notes are on the crystal's structure and ground state.", "In r²SCAN+rVV10, a gap as narrow as this crystal's is often half the real one, or less."]}, "run_times": {"this_property": ["r²SCAN+rVV10 single point with band energies, 2 runs (8 atoms, 100 k-points): 6 s (bands at 1 k-point) and 10 s (bands at 48 k-points) on 4 vCPUs (AMD EPYC).", "r²SCAN+rVV10 single point with band energies, 5 runs (8 atoms, 100 k-points): from 11 s (bands at 179 k-points) to 29 s (bands at 320 k-points) on 16 vCPUs (Intel Xeon), summing to 1.8 min.", "BoltzTraP2, band interpolation and Boltzmann transport (8 atoms, 4 bands, 700 irreducible k-points): 15 s on 4 vCPUs (AMD EPYC).", "Together these used 30 vCPU-minutes."]}}